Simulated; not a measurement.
{"formula": "Ca2TeF2", "space_group": "I4/mmm", "property": "effective masses", "method": {"name": "r²SCAN without spin–orbit coupling or phonons, as the bare bands' conductivity masses, averaged over each edge's carriers at 300 K", "program": "The DFT code and BoltzTraP2 26.3.1", "known_error": "In our tests against HSE06 with spin–orbit coupling, r²SCAN's mean masses were 8% off for the electrons of 12 semiconductors and 13% off for the holes of nine, which were mostly too light."}, "notes": ["A carrier's mass is the harmonic mean over directions.", "The distance to the next band is the least at one k-point, among the states within 0.1 eV of the edge.", "Values are capped at 50 mₑ. A heavier mass is only rough, and the interpolation's noise can make it far too light.", "Coordinates of k are in the reciprocal axes of the conventional cell.", "The remaining notes are on the crystal's structure and ground state.", "The gap in r²SCAN is typically 20 to 30% too narrow, by our tests."], "values": {"electron_mass_mₑ": 1.2, "electron_masses_by_direction_mₑ": {"in the ab plane": 0.77, "along c": "over 50"}, "electron_density_of_states_mass_mₑ": 2.8, "effective_density_of_conduction_states_at_300_K_per_cm3": 1.2e+20, "conduction_bottom_at": "zone-boundary point k = (0.5, 0.5, 0)", "distance_to_the_next_conduction_band_eV": 1.66, "hole_mass_mₑ": 0.53, "hole_masses_by_direction_mₑ": {"in the ab plane": 0.35, "along c": "over 50"}, "hole_density_of_states_mass_mₑ": 4.2, "effective_density_of_valence_states_at_300_K_per_cm3": 2.1e+20, "valence_top_at": "zone-boundary point k = (0.5, 0, 0.5)", "distance_to_the_next_valence_band_eV": 1.68}, "structure": {"cell": {"a": 3.957, "c": 12.455}, "sites": [["Ca", "4e", 0, 0, 0.351], ["Te", "2a", 0, 0, 0], ["F", "4d", 0, 0.5, 0.25]], "relaxed_in": "r²SCAN", "starting_structure": "a calculated one from the Alexandria database"}, "ground_state": {"method": "r²SCAN", "program": "dft", "energy_above_hull_meV_per_atom": 42, "magnetic_order": "none"}, "notes_on_the_results": {"notes": ["Electrons, whose edge lies at the zone-boundary point k = (0.5, 0.5, 0): 0.77 mₑ in the ab plane and 140 along c, with a harmonic mean of 1.15. Their density-of-states mass, with all bands and valleys, is 2.77 mₑ. At the edge's own wavevector, the next band lies 1.83 eV higher. Among the states within 0.1 eV of the edge, that vertical distance falls to about 1.66 eV.", "Holes, whose edge lies at the zone-boundary point k = (0.5, 0, 0.5): 0.35 mₑ in the ab plane and 690 along c, with a harmonic mean of 0.53. Their density-of-states mass, with all bands and valleys, is 4.19 mₑ. At the edge's own wavevector, the next band lies 1.78 eV lower. Among the states within 0.1 eV of the edge, that vertical distance falls to about 1.68 eV."]}, "run_times": {"this_property": ["r²SCAN single point with band energies, 7 runs (5 atoms, 100 k-points): from 4 s (bands at 1 k-point) to 13 s (bands at 320 k-points) on 4 vCPUs (AMD EPYC), summing to 64 s.", "BoltzTraP2, band interpolation and Boltzmann transport (5 atoms, 3 bands, 753 irreducible k-points): 34 s on 4 vCPUs (AMD EPYC).", "Together these used 6.5 vCPU-minutes."]}}